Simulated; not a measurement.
{"formula": "MnNi6Ge", "space_group": "P4/mmm", "property": "surface energy and work function", "of": {"face": "(1 0 0)", "termination": "half a plane of NiGe, with 2 Ni at 1.25 Å beneath it as cut"}, "method": {"name": "r²SCAN on a slab", "program": "dft", "known_error": "In our r²SCAN tests on four faces of Fe and Ni, work functions were 0.25 to 1.0 eV too low, and Fe's mean surface energy matched measurement; other magnets' are untested."}, "notes": ["The slab was started in the crystal's magnetic order, and no other was tried at the face.", "The surface stress is rough: in our test on one face of a metal, it went from 0.8 to 1.9 N/m with the mesh and the thickness.", "The moments are sizes, for each element's outermost atoms, however deep those lie. Each is within a sphere whose radius is about 0.4 of its atom's shortest bond, so a change in that bond at the face changes the value by that alone.", "The cut leaves half of one plane on each side, and a face that ends in a whole plane can have very different values.", "The cut breaks 33.8 Ni–Ni (2.50 to 2.51 Å), 28.1 Ni–Ge (2.50 Å) and 5.6 Mn–Ni (2.50 Å) bonds per nm², for the two new faces together.", "The slab is bare and stoichiometric. A learned potential (PET-OMat) chose its cut and starting positions, from which r²SCAN relaxed it. A reconstruction may have been missed, and no other thickness was tried.", "The remaining notes are on the crystal's structure and ground state.", "r²SCAN can give a metal moments that are too large, or that the real one lacks, and can choose the wrong order."], "values": {"surface_energy_J_per_m2": 2.09, "work_function_eV": 4.6, "tensile_surface_stress_averaged_over_directions_N_per_m": 2.0, "outer_atoms_move_out_from_slab_middle_A": {"Ni": -0.11, "Ge": -0.13}, "moment_within_spheres_of_topmost_atoms_μB": {"Ni": 0.71, "Mn": 3.55}, "their_moment_within_spheres_in_the_crystal_μB": {"Ni": 0.52, "Mn": 3.55}}, "structure": {"cell": {"a": 5.009, "c": 3.548}, "sites": [["Mn", "1a", 0, 0, 0], ["Ni", "2f", 0, 0.5, 0], ["Ni", "4k", 0.2505, 0.2505, 0.5], ["Ge", "1c", 0.5, 0.5, 0]], "relaxed_in": "r²SCAN", "starting_structure": "a calculated one from the Alexandria database", "slab": {"atoms": 48, "thickness_A": 15.0, "surface_cell": {"a": 5.01, "b": 7.09, "gamma": 90.0}}}, "ground_state": {"method": "r²SCAN", "program": "dft", "energy_above_hull_meV_per_atom": 18, "magnetic_order": "ferromagnetic"}, "notes_on_the_results": {"notes": ["Another cut of this face gives 2.14 J/m², as the mean of its two sides."]}, "run_times": {"this_property": ["The learned potential PET-OMat, first guess at the structure, which DFT may not use (8 atoms): 9 s on 4 vCPUs (Intel Xeon).", "The learned potential PET-OMat, screening and relaxations of candidate slabs, 3 runs (at most 96 atoms): from 23 s (1 face) to 98 s (13 faces) on 16 vCPUs (Intel Xeon), summing to 2.7 min.", "r²SCAN relaxation in a fixed cell, 4 runs (spin-polarised, cell with vacuum): from 1.8 min (24 atoms, 88 k-points, 4 steps) to 2.9 min (48 atoms, 48 k-points, 5 steps) on 16 vCPUs (Intel Xeon), summing to 9.7 min.", "r²SCAN single point, 8 runs (spin-polarised): from 26 s (8 atoms, 2,288 k-points) to 4.7 min (48 atoms, 77 k-points, cell with vacuum) on 16 vCPUs, summing to 14 min.", "Together these used 7.1 vCPU-hours.", "These runs were for 4 cuts of its faces together."]}}